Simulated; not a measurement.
{"formula": "Na3NpZr2S6", "space_group": "C2/m", "property": "plasma frequency and Fermi velocity", "method": {"name": "r²SCAN", "program": "The DFT code and BoltzTraP2 26.3.1", "known_error": "In our tests on 28 metals, its plasma frequencies missed the measured ones by 13% in the median and were mostly too high, most of all in the magnets Fe and FeSn, at 1.7 and 2.6 times the measured."}, "notes": ["BoltzTraP2 interpolated the bands from 333 irreducible k-points. The sums over the Fermi surface are at 300 K, without spin–orbit coupling. The plasma frequency is Drude's, unscreened. All electrons are taken to have one mean free path λ, which isn't calculated. Correlations that make electrons heavier are left out.", "In reality an actinide's 5f bands are much changed by spin–orbit coupling and by correlation, which are left out, so these figures are only a rough guide wherever those bands reach the Fermi level.", "These are the figures of the magnetic order that is given, and can change much with that order.", "The remaining notes are on the crystal's structure and ground state.", "A partly filled 5f shell has several states in r²SCAN, and a calculation can end in one that is up to 0.1 eV per atom above the lowest, with another gap and another ranking of the magnetic orders. In our tests, r²SCAN's volumes for metals with moments on uranium, plutonium or americium ran from 6% too small to 15% too large.", "The ground state's moments on neptunium are the spins alone, without the orbital moments that spin–orbit coupling brings. The real moments on neptunium, and their order, may be quite different, and in many such metals they vanish.", "DFT can miss strong correlation in the 5f bands of neptunium, so the real states at the Fermi level may be quite different.", "r²SCAN can give a metal moments that are too large, or that the real one lacks, and can choose the wrong order."], "structure": {"cell": {"a": 6.588, "b": 11.42, "c": 7.072, "beta": 108.21}, "sites": [["Na", "2a", 0, 0, 0], ["Na", "4g", 0, 0.3368, 0], ["Np", "2d", 0, 0.5, 0.5], ["Zr", "4h", 0, 0.1672, 0.5], ["S", "4i", 0.2253, 0, 0.7279], ["S", "8j", 0.2518, 0.3246, 0.728]], "relaxed_in": "r²SCAN", "starting_structure": "a calculated one from the Alexandria database"}, "values": {"plasma_frequency_eV": 2.03, "rms_fermi_velocity_1e5_m_per_s": 3.06, "resistivity_times_mean_free_path_1e-16_ohm_m2": 38.8, "lowest_plasma_frequency_eV": 0.94, "highest_plasma_frequency_eV": 2.66, "resistivity_times_mean_free_path_along_best_axis_1e-16_ohm_m2": 23.6, "resistivity_times_mean_free_path_along_worst_axis_1e-16_ohm_m2": 136}, "ground_state": {"method": "r²SCAN", "program": "dft", "energy_above_hull_meV_per_atom": 32, "magnetic_order": "antiferromagnetic"}, "notes_on_the_results": {"notes": ["The plasma frequency is 2.66 eV along a, 2.10 along b and 0.94 normal to the ab plane, with a root mean square of 2.03. On their own k-mesh, these sums have 0.36 states per eV and atom at the Fermi level.", "The resistivity times λ is 23.6 × 10⁻¹⁶ Ω m² along a, 36.0 along b and 136 normal to the ab plane, with a harmonic mean of 38.8."]}, "run_times": {"this_property": ["r²SCAN single point with band energies, 5 runs (24 atoms, 180 k-points, spin-polarised): from 11 min (bands at 320 k-points) to 17 min (bands at 333 k-points) on 16 vCPUs (Intel Xeon), summing to 70 min.", "BoltzTraP2, band interpolation and Boltzmann transport, 3 runs (24 atoms, 12 bands): from 2 s (54 irreducible k-points) to 3 s (333 irreducible k-points) on 4 vCPUs (AMD EPYC), summing to 7 s.", "Together these used 19 vCPU-hours."]}}